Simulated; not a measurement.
{"formula": "Cu3Ga3SiSe8", "space_group": "P-4", "property": "point defect", "of": {"defect": "Cr on Cu's site", "site": ["Cu", "1a", 0, 0, 0]}, "method": {"name": "DD-RSH-CAM supercell at one k-point, with the atoms held where r²SCAN left them after a search in PBEsol, and corrected for its size", "program": "Our DFT code for the hybrid's energies, with VASP 6.6.1 for the search and the defect's orbitals, our DFT code for the band gap and the permittivities, and pydefect 0.10.1 for the correction", "known_error": "Only four levels of V to Ni in semiconductors were checked, which were 0.5 eV from measured ones on average and up to 1.2. Those checks against measurement, and any on this hybrid's levels in the notes, took its energies from VASP, and weren't repeated with our DFT code's, which are used here."}, "notes": ["Where Cr has a partly filled d or f shell, its levels are less sure, since its structures and spins come from semilocal functionals, and a hybrid too can misplace such a shell.", "Only the nearest neighbours are listed, so longer bonds may be left out.", "The remaining notes are on the crystal's structure and ground state.", "r²SCAN puts Cu's and Ag's filled d levels too high, so such a compound's gap is typically 0.6 to 1.1 eV too narrow, and can close."], "values": {"host_band_gap_eV": 2.53, "stable_charges": [1, 0], "transition_levels": [{"charges": "+1/0", "above_valence_band_eV": 1.51, "below_conduction_band_eV": 1.02}]}, "structure": {"cell": {"a": 5.612, "c": 10.688}, "sites": [["Cu", "1a", 0, 0, 0], ["Cu", "2g", 0, 0.5, 0.2611], ["Ga", "1c", 0.5, 0.5, 0], ["Ga", "2g", 0, 0.5, 0.7418], ["Si", "1b", 0, 0, 0.5], ["Se", "4h", 0.2479, 0.2488, 0.3895], ["Se", "4h", 0.247, 0.7483, 0.1297]], "relaxed_in": "r²SCAN", "starting_structure": "a calculated one from the Materials Project"}, "ground_state": {"method": "r²SCAN", "program": "our DFT code", "energy_above_hull_meV_per_atom": 6, "magnetic_order": "none"}, "notes_on_the_results": {"notes": ["Charges from +3 to −1 were calculated, in a supercell of 60 atoms whose images lie 11.2 Å apart. There, at one mean-value k-point, away from Γ, VASP relaxed 29 defect structures with PBEsol, and then, with r²SCAN, the best at each charge that the defect held. A relaxation stops, often at its first step in the second functional, once it is predicted to gain under 4 meV more in the first or 8 meV in the second, and that gain is counted. One that runs out of steps may have up to 50 meV left. The size correction (after Kumagai and Oba) uses a static permittivity of 10.4 to 11.1 by axis. Of two sites it is on the one that is lowest at a charge of +3, by 0.02 eV in PBEsol. Its other charges were started only there, and on another site its levels may differ.", "VASP then ran DD-RSH-CAM on four of the defect's structures and on the perfect cell, with the atoms held. Those are the states that were stable in r²SCAN or might become so, with any other spin that lay lowest in PBEsol but that neither of the two could hold, and the hybrid hasn't tested any other charge. The valence-band top is the perfect cell's highest level, moved by r²SCAN's step from its k-point to the true top, and the gap of 2.5 eV is DD-RSH-CAM's by our DFT code. DD-RSH-CAM's share of exact exchange falls from 100% at short range to 12% at long range, which is the inverse of the crystal's electronic permittivity, and is half way between at 0.4 Å. In our tests DD-RSH-CAM gives Cu₂O its measured gap, but makes those of CuCl, CuBr and CuI 0.5 to 0.8 eV too wide. Our DFT code then ran each of VASP's DD-RSH-CAM supercells again, with its own PAW files, starting from VASP's spins, and sought no other spin. The hybrid's energies and forces, the potentials for its size corrections and the perfect cell's levels are all our DFT code's. VASP's runs give only the shapes and heights of the defect's orbitals, which decide whether a state counts, and the atoms' shares of the spin.", "As the Fermi level rises through the gap, the defect's charge goes from +1 to 0. (+1/0) lies 1.51 eV above the valence-band top and 1.02 eV below the conduction-band bottom. No negative state was found to be stable in the gap.", "Counting from the valence-band top, the study from r²SCAN's energies, in HSE06's gap of 2.0 eV, has (+1/0) at 0.93 eV. That puts (+1/0) 1.05 eV below HSE06's conduction-band bottom.", "At a charge of +1, with four unpaired electrons and 96% of the atoms' spin on one Cr, it has 4 Se at 2.51 Å, where Cu had 4 Se at 2.42 Å. At a charge of 0, with five unpaired electrons and 94% of the atoms' spin on one Cr, it has 4 Se at 2.53 Å, where Cu had 4 Se at 2.42 Å.", "In DD-RSH-CAM some of the charge is in a band at a charge of +2 and −1, so those are left out."]}, "run_times": {"this_property": ["Our DFT code, r²SCAN DFPT permittivity and Born charges with their ground state (15 atoms, 64 k-points, 216-point k-mesh for the density and further k-points of its own for the field's response): 4.2 min on 16 vCPUs (Intel Xeon).", "Our DFT code, RPA@r²SCAN dielectric matrix at one q-point with its ground state (15 atoms, 2 k-points, 1,404 empty bands, 150 eV screening cutoff): 49 s on 16 vCPUs (Intel Xeon).", "Our DFT code, DD-RSH-CAM single point (15 atoms, 75 k-points): 5.5 min on 16 vCPUs (Intel Xeon).", "Our DFT code, DD-RSH-CAM's screened stand-in single point with band energies (15 atoms, 75 k-points, bands at 2 k-points): 6.0 min on 16 vCPUs (Intel Xeon).", "Our DFT code, r²SCAN single point (15 atoms, 36 k-points): 15 s on 4 vCPUs (Intel Xeon).", "Our DFT code, HSE06 single point with band energies (15 atoms, 75 k-points, bands at 2 k-points): 3.5 min on 16 vCPUs (AMD EPYC).", "Our DFT code, r²SCAN single point with band energies (15 atoms, 75 k-points, bands at 4 k-points): 22 s on 4 vCPUs (Intel Xeon).", "Our DFT code, r²SCAN DFPT Γ-point phonons, permittivity and Born charges with their ground state (15 atoms, 64 k-points, 216-point k-mesh for the density and further k-points of its own for the field's response): 3.0 min on 16 vCPUs (Intel Xeon).", "pydefect, finite-size charge corrections, 36 runs: 1 to 3 s each on 4 vCPUs (AMD EPYC), summing to 80 s.", "Our DFT code, DD-RSH-CAM single point of a supercell, 5 runs (60 atoms, 1 k-point): from 8.8 min to 56 min (spin-polarised) on 4 vCPUs (Intel Xeon), summing to 2.5 h.", "Its runs, timed or not, include those on the perfect crystal, and the semilocal search for the defect's structures."]}}